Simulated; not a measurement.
{"material": "amorphous SiO₂/largely crystalline HfO₂ with an oxide layer of 75% Lu and 25% P", "family": "dipole layers between amorphous silica and largely crystalline hafnia", "design": {"dopant": "Lu", "codopant": "P", "share": 25}, "added_cations_1e14_per_cm2": {"Lu": 5.44, "P": 1.81}, "method": "Learned potentials made this structure. NEP89 quenched the two films, and PET-MAD relaxed them, and then, with every mass set to 25 u, melted the middle of the stack at 5000 K, held it at 3200 K for 4.5 ps, cooled it to 1400 K in 9 ps and then to 100 K, and relaxed it. r²SCAN at 500 eV (PAW, Γ point, dipole correction) then relaxed it for up to 12 steps, towards 0.12 eV/Å. Atoms tagged 0 stayed where the potentials put them, and those tagged 2 moved as one body. The undoped stacks' and crystalline oxides' values were calculated beforehand in the DFT code, with the same PAW files. A threshold shift is the vacuum step of a blank, which is the same stack with a layer of HfO₂, less this stack's. In trials with P alone, no chain of bonds joined the silica to the hafnia in 3 of 16 cells. The shift of such a cell is that of two separate faces with the oxide between them, and not of a bonded gate stack.", "check_against_measurements": "This method missed its check: for six elements, differences between mean shifts were 0.32 V off, where 0.25 was allowed and predicting no change gives 0.44. That supports a large change's direction, and not its size. The other quantities are unchecked. No measured shift was compared for Lu. No measured shift was compared for P.", "limits": "There is no silicon channel, gate metal or fixed charge, and the layer was put at the interface by hand. The potentials have no explicit long-range electrostatics. PET-MAD's energies favour large dipoles more than r²SCAN's do, so it probably exaggerates differences between layers. The slab's free faces can set its gap. The melt's height is fixed by an assumed volume for each oxide, which the added thickness mostly repeats.", "note": "This is one small glass. Its step scatters from glass to glass by 0.6 to 1.2 V, depending on the layer, so only the mean of many is a prediction. A state's shares are as the DFT code divides it among the atoms, and another division would give other shares.", "zero_of_the_shifts": "The blank only adds HfO₂ to HfO₂, which should shift nothing, yet its vacuum step lies 0.26 ± 0.05 V from that of the stack with no layer, for an unknown cause. So the zero of these shifts is unsure by about that much, and those from the blank were mostly more negative than the measured ones.", "threshold_shift_of_all_cells_V": {"mean": -0.301, "standard_error": 0.088, "cells": 125, "mean_from_the_stack_with_no_layer": -0.046}, "r2SCAN": {"vacuum_step_hafnia_less_silica_eV": -0.22, "slab_gap_eV": 3.771, "highest_filled_state_shares": {"O": 0.95, "Si": 0.0, "Hf": 0.05, "Lu": 0.0, "P": 0.0}, "lowest_empty_state_shares": {"O": 0.67, "Si": 0.28, "Hf": 0.01, "Lu": 0.04, "P": 0.0}, "threshold_shift_V": -0.756, "largest_force_left_eV_per_angstrom": 0.325, "dopants": {"Lu": {"effective_coordination_number": 5.0, "oxygen_bond_angstrom": 2.19, "share_of_its_oxygens_on_Si": 0.45, "share_of_its_oxygens_on_Hf": 0.27}, "P": {"effective_coordination_number": 3.92, "oxygen_bond_angstrom": 1.537, "share_of_its_oxygens_on_Si": 0.38, "share_of_its_oxygens_on_Hf": 0.12}}, "Si_O_Si_bridges": 40, "oxygens_on_one_Si": 16, "O_O_bonds": 0}, "structure_from_the_learned_potentials": {"cell_angstrom": [10.5, 10.5, 30.0], "elements": "O O O O O O Si O Si Si Si O O O O O Si Si Si O O O O O O Si Si Si O O O Si O O O O Si O O O O Si O O O O Si Si O O Si Si O O Si O O O O O Si Si Si Si O O O Si O O O Si O O Hf O O Hf O Hf O O O Hf O Hf O O O O Hf O Hf Hf Hf Hf O O O O O O Hf O O O Hf O Hf O O O O Hf O O Hf Hf O O O Hf O O Hf O Hf O O O Hf Hf O O O Hf Hf O O O O Hf O O O Lu O Lu O P P O O Lu O O O Lu O Lu O Lu O O O O", "tags": "1011100110110100010100100110001000010111100100001000111100111110010101012111221222212211122121112112112221111211222212122112211221112212211122211111111111111111111111", "positions_angstrom": [[7.512, 10.466, 9.925], [5.072, 6.774, 6.74], [4.496, 6.975, 10.323], [8.157, 2.376, 10.444], [0.475, 8.124, 12.32], [7.881, 7.636, 6.403], [1.552, 8.604, 6.746], [6.655, 8.231, 11.12], [3.222, 5.783, 9.976], [4.148, 9.952, 6.578], [7.467, 9.706, 11.372], [1.599, 6.301, 9.967], [2.979, 3.093, 6.648], [9.453, 6.827, 14.237], [3.766, 5.393, 8.47], [9.77, 1.144, 8.835], [4.413, 2.364, 6.879], [2.809, 8.611, 14.649], [8.202, 1.289, 9.239], [3.396, 4.556, 10.958], [1.189, 4.68, 8.23], [5.832, 3.13, 6.571], [3.342, 9.274, 13.03], [2.469, 7.542, 7.61], [9.342, 5.638, 5.682], [10.093, 6.838, 12.743], [2.951, 0.226, 12.199], [9.357, 4.074, 6.129], [6.7, 7.83, 8.595], [0.802, 9.751, 7.609], [9.62, 5.029, 10.023], [0.252, 5.694, 9.09], [4.373, 0.968, 6.031], [9.897, 6.681, 8.09], [2.63, 5.498, 6.147], [0.372, 5.537, 17.268], [3.447, 0.871, 9.032], [7.873, 2.088, 13.177], [0.49, 9.718, 10.096], [4.583, 5.81, 13.235], [8.863, 6.83, 11.685], [7.42, 2.819, 6.851], [1.883, 1.278, 8.849], [7.467, 5.317, 15.511], [0.444, 3.66, 6.041], [4.423, 2.023, 8.468], [1.805, 4.212, 6.773], [0.62, 0.262, 8.849], [2.435, 9.929, 15.466], [3.784, 10.035, 8.171], [9.432, 7.019, 6.55], [6.34, 7.835, 7.017], [4.173, 7.801, 14.957], [6.952, 5.816, 10.142], [6.106, 7.192, 9.964], [10.197, 2.998, 12.15], [8.34, 2.939, 5.443], [7.462, 1.465, 7.784], [2.689, 1.983, 16.928], [3.488, 0.351, 10.621], [8.016, 6.825, 15.141], [8.34, 5.513, 10.902], [3.932, 2.906, 17.324], [3.541, 6.37, 7.196], [8.438, 3.956, 7.527], [9.047, 9.781, 11.889], [2.795, 9.296, 5.873], [8.542, 2.86, 11.946], [5.598, 9.187, 6.453], [1.29, 0.146, 12.295], [0.24, 7.899, 6.006], [0.177, 9.594, 11.673], [7.824, 3.239, 22.539], [0.837, 2.941, 19.424], [2.617, 6.779, 20.434], [6.537, 8.656, 20.339], [7.824, 10.24, 22.54], [3.985, 1.485, 23.036], [4.297, 4.25, 16.504], [1.32, 6.734, 24.131], [7.868, 1.487, 24.496], [10.352, 6.736, 22.737], [10.351, 3.236, 22.739], [7.493, 3.284, 20.295], [2.615, 4.985, 24.507], [1.32, 3.234, 24.132], [6.408, 3.737, 18.687], [1.306, 8.316, 20.368], [9.046, 1.518, 20.854], [7.867, 4.987, 24.494], [6.575, 3.234, 24.126], [3.839, 8.519, 20.877], [9.238, 4.985, 23.024], [2.491, 3.342, 20.422], [5.19, 5.122, 19.24], [7.548, 10.409, 20.49], [0.174, 1.485, 24.552], [8.921, 3.286, 18.691], [5.161, 1.813, 17.416], [5.428, 1.484, 24.557], [3.782, 4.99, 20.92], [3.345, 9.918, 18.54], [1.321, 10.234, 24.132], [0.173, 4.986, 24.553], [2.574, 6.738, 22.55], [6.46, 5.123, 20.806], [10.219, 4.863, 19.07], [8.989, 4.952, 20.793], [1.866, 0.189, 17.191], [10.35, 10.234, 22.74], [3.272, 1.49, 20.843], [1.556, 7.581, 14.791], [5.098, 10.235, 22.744], [6.574, 6.734, 24.125], [2.615, 1.488, 24.508], [5.427, 8.484, 24.557], [9.949, 1.524, 18.848], [9.238, 1.485, 23.024], [0.926, 0.131, 19.376], [2.573, 3.239, 22.549], [7.825, 6.739, 22.539], [7.678, 6.814, 20.355], [6.766, 7.418, 14.341], [2.615, 8.487, 24.506], [3.987, 8.484, 23.034], [9.347, 6.841, 19.067], [0.189, 7.182, 16.26], [5.427, 4.984, 24.557], [7.867, 8.486, 24.494], [3.698, 3.524, 18.833], [2.592, 10.118, 20.389], [10.171, 8.721, 19.266], [0.173, 8.484, 24.554], [5.098, 3.235, 22.744], [6.396, 6.686, 18.714], [6.575, 10.234, 24.126], [9.238, 8.485, 23.024], [0.707, 8.64, 17.463], [6.477, 1.517, 20.411], [9.001, 8.528, 20.956], [5.099, 6.734, 22.742], [3.985, 4.984, 23.036], [2.573, 10.241, 22.55], [1.326, 5.255, 20.217], [6.262, 10.104, 17.702], [5.762, 1.269, 13.738], [1.751, 3.58, 13.525], [3.77, 3.865, 12.849], [5.284, 0.212, 15.465], [6.018, 0.731, 16.716], [0.319, 3.934, 13.278], [0.374, 5.4, 12.657], [5.692, 3.409, 14.193], [5.105, 8.502, 18.782], [7.256, 1.503, 16.148], [3.756, 1.473, 12.882], [6.443, 10.174, 12.512], [5.277, 5.54, 15.187], [9.87, 3.87, 14.451], [7.841, 3.261, 15.072], [8.833, 10.235, 18.912], [5.19, 7.869, 13.03], [0.1, 1.064, 17.06], [8.699, 7.565, 16.381], [8.008, 4.396, 12.016], [3.766, 6.716, 18.824]]}, "structure_after_r2SCAN": {"cell_angstrom": [10.5, 10.5, 30.0], "elements": "O O O O O O Si O Si Si Si O O O O O Si Si Si O O O O O O Si Si Si O O O Si O O O O Si O O O O Si O O O O Si Si O O Si Si O O Si O O O O O Si Si Si Si O O O Si O O O Si O O Hf O O Hf O Hf O O O Hf O Hf O O O O Hf O Hf Hf Hf Hf O O O O O O Hf O O O Hf O Hf O O O O Hf O O Hf Hf O O O Hf O O Hf O Hf O O O Hf Hf O O O Hf Hf O O O O Hf O O O Lu O Lu O P P O O Lu O O O Lu O Lu O Lu O O O O", "tags": "1011100110110100010100100110001000010111100100001000111100111110010101012111221222212211122121112112112221111211222212122112211221112212211122211111111111111111111111", "positions_angstrom": [[7.516, 10.451, 9.842], [5.072, 6.774, 6.74], [4.483, 7.1, 10.254], [8.19, 2.376, 10.455], [0.518, 8.279, 12.234], [7.881, 7.636, 6.403], [1.552, 8.604, 6.746], [6.659, 8.318, 11.09], [3.231, 5.846, 10.002], [4.148, 9.952, 6.578], [7.461, 9.799, 11.329], [1.59, 6.327, 9.935], [2.979, 3.093, 6.648], [9.436, 7.2, 14.089], [3.766, 5.393, 8.47], [9.77, 1.144, 8.835], [4.413, 2.364, 6.879], [2.819, 9.328, 14.605], [8.202, 1.289, 9.239], [3.448, 4.786, 11.136], [1.189, 4.68, 8.23], [5.832, 3.13, 6.571], [3.289, 9.68, 12.956], [2.469, 7.542, 7.61], [9.342, 5.638, 5.682], [10.108, 7.014, 12.63], [2.866, 0.586, 12.135], [9.357, 4.074, 6.129], [6.7, 7.83, 8.595], [0.802, 9.751, 7.609], [9.594, 5.026, 9.987], [0.252, 5.694, 9.09], [4.373, 0.968, 6.031], [9.897, 6.681, 8.09], [2.63, 5.498, 6.147], [0.379, 6.501, 17.012], [3.447, 0.871, 9.032], [7.879, 2.208, 13.181], [0.485, 9.724, 10.073], [4.602, 6.399, 13.357], [8.894, 6.932, 11.556], [7.42, 2.819, 6.851], [1.883, 1.278, 8.849], [7.301, 6.005, 15.312], [0.444, 3.66, 6.041], [4.423, 2.023, 8.468], [1.805, 4.212, 6.773], [0.62, 0.262, 8.849], [2.467, 10.764, 15.209], [3.784, 10.035, 8.171], [9.432, 7.019, 6.55], [6.34, 7.835, 7.017], [4.212, 8.591, 14.993], [6.922, 5.862, 10.163], [6.099, 7.242, 9.97], [10.216, 3.159, 12.162], [8.34, 2.939, 5.443], [7.462, 1.465, 7.784], [2.512, 2.929, 16.687], [3.506, 0.457, 10.613], [7.962, 7.443, 14.875], [8.342, 5.575, 10.869], [3.733, 3.908, 16.929], [3.541, 6.37, 7.196], [8.438, 3.956, 7.527], [9.025, 9.9, 11.872], [2.795, 9.296, 5.873], [8.576, 2.929, 11.948], [5.598, 9.187, 6.453], [1.205, 0.408, 12.188], [0.24, 7.899, 6.006], [0.165, 9.747, 11.644], [7.725, 4.454, 22.151], [0.731, 4.08, 19.068], [2.477, 7.951, 20.071], [6.446, 9.762, 20.075], [7.724, 11.455, 22.152], [3.886, 2.7, 22.649], [4.004, 4.942, 15.713], [1.221, 7.95, 23.744], [7.768, 2.702, 24.109], [10.253, 7.952, 22.35], [10.252, 4.451, 22.352], [7.404, 4.432, 19.954], [2.515, 6.2, 24.12], [1.221, 4.45, 23.744], [6.254, 4.902, 18.343], [1.209, 9.507, 20.026], [8.908, 2.705, 20.433], [7.768, 6.202, 24.107], [6.475, 4.449, 23.738], [3.737, 9.7, 20.489], [9.138, 6.201, 22.636], [2.408, 4.527, 20.006], [5.11, 6.302, 18.968], [7.385, 11.588, 20.067], [0.075, 2.7, 24.164], [8.804, 4.45, 18.339], [5.012, 2.911, 17.123], [5.329, 2.699, 24.17], [3.686, 6.167, 20.539], [3.221, 10.999, 18.185], [1.221, 11.449, 23.744], [0.074, 6.201, 24.166], [2.475, 7.953, 22.163], [6.386, 6.31, 20.48], [10.125, 5.956, 18.789], [8.895, 6.149, 20.448], [1.696, 1.13, 16.842], [10.251, 11.45, 22.353], [3.165, 2.692, 20.412], [1.562, 8.333, 14.718], [4.999, 11.45, 22.357], [6.475, 7.949, 23.738], [2.516, 2.703, 24.121], [5.328, 9.699, 24.169], [9.831, 2.673, 18.399], [9.138, 2.7, 22.637], [0.821, 1.284, 18.968], [2.473, 4.454, 22.161], [7.726, 7.954, 22.151], [7.606, 7.999, 19.994], [6.754, 8.09, 14.054], [2.516, 9.702, 24.118], [3.888, 9.7, 22.647], [9.283, 7.997, 18.681], [0.067, 8.115, 16.06], [5.328, 6.2, 24.169], [7.767, 9.701, 24.106], [3.544, 4.79, 18.306], [2.474, 11.312, 20.013], [10.072, 9.89, 18.932], [0.074, 9.699, 24.166], [4.999, 4.45, 22.357], [6.282, 7.84, 18.332], [6.475, 11.449, 23.739], [9.139, 9.7, 22.636], [0.579, 9.696, 17.123], [6.349, 2.739, 20.146], [8.901, 9.707, 20.574], [5.0, 7.949, 22.355], [3.886, 6.2, 22.648], [2.473, 11.456, 22.162], [1.23, 6.401, 19.918], [6.19, 11.404, 17.978], [5.716, 1.549, 13.556], [1.695, 3.782, 13.62], [3.795, 4.378, 13.225], [5.528, 0.983, 15.57], [6.034, 1.816, 16.759], [0.297, 4.152, 13.274], [0.41, 5.599, 12.594], [5.702, 3.604, 13.857], [4.959, 9.626, 18.551], [7.337, 2.535, 16.373], [3.656, 1.819, 12.801], [6.356, 10.39, 12.321], [5.141, 6.652, 15.333], [9.763, 4.235, 14.363], [7.651, 3.916, 14.793], [8.756, 11.391, 18.549], [5.098, 8.368, 12.808], [-0.032, 2.09, 16.647], [8.574, 8.372, 16.014], [8.019, 4.474, 12.004], [3.633, 7.84, 18.449]]}, "run_times": ["melt and quench of 2 cells with the learned potential PET-MAD, 64 runs (166 atoms): 4,031 to 7,036 s each on 4 vCPUs (AMD EPYC).", "r²SCAN relaxation, 126 runs (166 atoms): 109 to 1,159 s each on 16 vCPUs (AMD EPYC, Intel Xeon).", "HSE06 single point, 4 runs (166 atoms): 487 to 1,197 s each on 16 vCPUs (AMD EPYC, Intel Xeon)."]}